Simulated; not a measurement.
{"formula": "AgCuSO4", "space_group": "I-4", "property": "infrared spectrum", "method": {"name": "r²SCAN, from the harmonic vibrations at Γ and the Born charges", "program": "dft", "known_error": "In our tests of r²SCAN on 200 measured infrared and Raman lines of 41 crystals, half of the frequencies were within 1.6% and nine in ten within 7%, soft ones worst, but no intensity was compared with a measurement."}, "notes": ["By symmetry, the optical modes are 3A, seen in Raman spectra alone; and 5B + 5E, seen in both Raman and infrared spectra.", "Only a few kinds of bond are examined in naming a mode's motion, so it may also stretch others.", "The lines are at their harmonic, transverse frequencies, and a negative one is imaginary. Stability away from Γ wasn't calculated. Intensities are areas, averaged over directions and for a mole of the formula as it's written. A relative one has the largest as 100, and is null where symmetry forbids the line. Brackets give the direction of the field that is absorbed. Only the main shares of the kinetic energy are given.", "The remaining notes are on the crystal's structure and ground state.", "r²SCAN binds monovalent Cu in oxides too weakly against divalent Cu and the metal, by about 0.1 eV for each Cu atom in our test against measurement. So it makes Cu₂O unstable against CuO and Cu, though the real one is stable.", "r²SCAN puts Cu's and Ag's filled d levels too high, so such a compound's gap is typically 0.8 to 1.5 eV too narrow, and can close."], "caution": "Some of these results are doubtful; see the notes after them.", "structure": {"cell": {"a": 5.738, "c": 5.666}, "sites": [["Ag", "2a", 0, 0, 0], ["Cu", "2b", 0, 0, 0.5], ["S", "2c", 0, 0.5, 0.25], ["O", "8g", 0.1252, 0.3265, 0.3989]], "relaxed_in": "r²SCAN", "starting_structure": "a calculated one from the Alexandria database"}, "values": {"infrared_active_lines": 10, "strongest_line_cm-1": null, "as_calculated_for_the_unstable_structure": {"strongest_line_cm-1": 1049, "its_intensity_km_per_mol": 1867, "total_intensity_km_per_mol": 3403, "highest_polar_longitudinal_frequency_cm-1": 1119, "lines": [{"frequency_cm-1": -30, "symmetry": "B (∥ c)", "relative_intensity": 3, "raman_active": true, "kinetic_energy": "Cu 55%, O 33%"}, {"frequency_cm-1": 89, "symmetry": "B (∥ c)", "relative_intensity": 0, "raman_active": true, "kinetic_energy": "Ag 59%, Cu 21%"}, {"frequency_cm-1": 97, "symmetry": "E (⊥ c)", "relative_intensity": 2, "raman_active": true, "kinetic_energy": "O 46%, Ag 32%, Cu 16%"}, {"frequency_cm-1": 123, "symmetry": "E (⊥ c)", "relative_intensity": 2, "raman_active": true, "kinetic_energy": "O 40%, Cu 35%, Ag 24%"}, {"frequency_cm-1": 224, "symmetry": "E (⊥ c)", "relative_intensity": 13, "raman_active": true, "kinetic_energy": "O 56%, Cu 25%, S 15%", "motion": "stretches Cu–O"}, {"frequency_cm-1": 280, "symmetry": "A", "relative_intensity": null, "raman_active": true, "kinetic_energy": "O 100%", "motion": "turns SO₄ groups"}, {"frequency_cm-1": 395, "symmetry": "A", "relative_intensity": null, "raman_active": true, "kinetic_energy": "O 100%", "motion": "bends SO₄ groups"}, {"frequency_cm-1": 479, "symmetry": "B (∥ c)", "relative_intensity": 0, "raman_active": true, "kinetic_energy": "O 99%", "motion": "bends SO₄ groups"}, {"frequency_cm-1": 555, "symmetry": "B (∥ c)", "relative_intensity": 4, "raman_active": true, "kinetic_energy": "O 75%, S 25%", "motion": "bends SO₄ groups"}, {"frequency_cm-1": 603, "symmetry": "E (⊥ c)", "relative_intensity": 16, "raman_active": true, "kinetic_energy": "O 77%, S 22%", "motion": "bends SO₄ groups"}, {"frequency_cm-1": 943, "symmetry": "A", "relative_intensity": null, "raman_active": true, "kinetic_energy": "O 100%", "motion": "stretches S–O symmetrically"}, {"frequency_cm-1": 1004, "symmetry": "B (∥ c)", "relative_intensity": 42, "raman_active": true, "kinetic_energy": "O 56%, S 44%", "motion": "stretches S–O antisymmetrically"}, {"frequency_cm-1": 1049, "symmetry": "E (⊥ c)", "relative_intensity": 100, "raman_active": true, "kinetic_energy": "O 56%, S 44%", "motion": "stretches S–O antisymmetrically"}]}}, "ground_state": {"method": "r²SCAN", "program": "dft", "energy_above_hull_meV_per_atom": 104, "magnetic_order": "none"}, "notes_on_the_results": {"notes": ["No line or strength counts as a value, since the structure is unstable.", "The Born charges, as means over directions and each element's atoms, are 1.39 for Ag, 1.20 for Cu, 3.62 for S and −1.55 for O. A line's dipole needn't follow from the mean Born charges, since their principal values run from 0.65 to 1.48 for Cu and from −2.42 to −0.84 for O.", "An imaginary frequency means that in r²SCAN the crystal would distort along that vibration. Moving the atoms along the vibration at 30i cm⁻¹ would lower the space group to C2."]}, "run_times": {"this_property": ["r²SCAN DFPT Γ-point phonons, permittivity and Born charges with their ground state (7 atoms, 256 k-points, further k-points of its own for the field's response): 49 s on 16 vCPUs (Intel Xeon)."]}}